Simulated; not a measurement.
{"formula": "Y6P2NS3", "space_group": "C2/m", "property": "orbital make-up of the electronic states", "method": {"name": "r²SCAN, with Löwdin's projections of the states", "program": "our DFT code", "known_error": "In our tests on 61 crystals, our DFT code and VASP agreed within 0.05 eV on a centre and 1 point on a share nine times in ten, but another choice of orbitals often changes a share by 10 to 60% of itself, and typically moves a centre by 0.1 eV, or by 0.3 for an early metal's d and 0.7 for a metal's p."}, "notes": ["Our DFT code projects the states on free atoms' orbitals, made orthogonal by Löwdin's method, and our own script averages over energy, so counts and shares are approximate.", "A shell's centre is the mean energy of the middle 80% of its filled states, over all its element's atoms, and its marks are the means around their 10% and 90% points. Its count includes its share of the bonds, so a formally empty shell has one too.", "What a shell has below the lowest energy that is counted, as in the 2s bands of N, O and F, is left out, so its count can be short.", "Energies are from the Fermi level, and states are counted down to −12 eV. A shell may have gaps between its marks, so its centre is a mean and needn't be a level. Weight in a distant band can pull a mark far out, and the centre too.", "Densities of states are of both spins, and are converged to about 5%, except beside narrow peaks and in dips. Those at the Fermi level are averaged over about 0.1 eV, so beside a steep edge they take in its tail.", "The rest of the states lies in shells that aren't named, such as most elements' outer s, or in no orbital, as between the atoms. Most metals' empty p shells aren't projected on, so their neighbours' counts and shares take in part of that weight.", "The d shell of Y is wide enough to take in part of the neighbours' states, so its weight in the filled states and at the Fermi level can be too high."], "values": {"filled_shells": {"Y 4d": {"electrons_per_atom": 1.9, "centre_eV": -3.54, "lower_mark_eV": -7.0, "upper_mark_eV": -0.4}, "P 3p": {"electrons_per_atom": 3.9, "centre_eV": -3.33, "lower_mark_eV": -4.7, "upper_mark_eV": -2.6}, "N 2p": {"electrons_per_atom": 4.2, "centre_eV": -3.72, "lower_mark_eV": -4.4, "upper_mark_eV": -3.2}, "S 3p": {"electrons_per_atom": 4.7, "centre_eV": -5.0, "lower_mark_eV": -6.0, "upper_mark_eV": -3.6}}, "states_at_the_fermi_level_per_eV_per_atom": 0.3, "mean_states_per_eV_per_atom_in_ranges_from_the_fermi_level": {"−1.5 to 0 eV": 0.17, "−0.3 to 0 eV": 0.3, "0 to 0.3 eV": 0.25, "0 to 1.5 eV": 0.4}, "shares_at_the_fermi_level_percent": {"Y 4d": 83, "S 3p": 6, "P 3p": 4, "N 2p": 1, "the rest": 5}, "states_at_the_fermi_level_per_eV_per_atom_of_its_element": {"Y 4d": 0.5, "P 3p": 0.079, "N 2p": 0.05, "S 3p": 0.071}}, "structure": {"cell": {"a": 16.998, "b": 3.852, "c": 7.83, "beta": 103.95}, "sites": [["Y", "4i", 0.1497, 0, 0.0774], ["Y", "4i", 0.1666, 0, 0.579], ["Y", "4i", 0.4994, 0, 0.783], ["P", "4i", 0.3348, 0, 0.6698], ["N", "2a", 0, 0, 0], ["S", "2c", 0, 0, 0.5], ["S", "4i", 0.332, 0, 0.1646]], "relaxed_in": "r²SCAN", "starting_structure": "a calculated one from the Alexandria database"}, "ground_state": {"method": "r²SCAN", "program": "our DFT code", "energy_above_hull_meV_per_atom": 55, "magnetic_order": "none"}, "notes_on_the_results": {"notes": ["Within 1.5 eV of the Fermi level the density of states, per eV and atom and averaged over about 0.1 eV, is highest (0.56) at the upper end of that range. Within 1.5 eV of the Fermi level it is lowest (0.018) at the lower end of that range."]}, "run_times": {"this_property": ["Our DFT code, r²SCAN single point with density of states (12 atoms, 500 k-points, 2,916-point k-mesh for the density of states): 80 s on 16 vCPUs (AMD EPYC)."]}}